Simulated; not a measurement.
{"formula": "PbFeO(BO3)", "space_group": "Pnma", "property": "relaxed structure and ground state", "method": {"name": "r²SCAN+D4", "program": "dft", "in_general": "The crystal is relaxed with density functional theory in a plane-wave PAW code, using r²SCAN+D4, with spin. That is r²SCAN, a meta-GGA functional, with the D4 correction for dispersion forces. DFT starts from a learned potential's guess (PET-MAD or PET-OMat) where that lies near the starting structure, and from the starting structure too where the guess goes far. A few collinear magnetic orders are tried wherever a moment survives, and the relaxation keeps the starting symmetry unless such an order lowers it. All this is at 0 K, for perfectly ordered crystals, without zero-point energy, spin–orbit coupling or a Hubbard U. D4 adds an attraction between pairs of atoms, whose strength goes by their elements, their numbers of neighbours and their estimated charges, and a term for triples. For many elements the pairs' strength can change abruptly with the number of neighbours, which put steps of up to 40 meV per atom in the energies of their measured crystals as we scaled the cells. Such steps turned up with Be, Na, Mg, K, Ca, Cr, Mn, Fe, Co, Ni, Rb, Sr, Tc, Ru, Pd, In, Sn, Cs, Ba, Eu, Re, Os, Tl and Pb, though seldom with some of them. Smaller ones, of up to about 7 meV per atom, also turned up with some of the other elements, most often Mo and W.", "caveats": ["Spin–orbit coupling, which is left out, may narrow this gap. In our tests on 186 insulators with lead, pooled over methods from PBE and r²SCAN to hybrids and G₀W₀, it took 0.3 eV off the gap in the median, and up to 1.4."]}, "notes": ["The dispersion term of r²SCAN+D4 can change abruptly with an atom's number of neighbours. As we scaled measured crystals' cells, this put steps of up to 39 meV per atom in the energies of some with Fe, and of up to 13 meV per atom in the energies of some with Pb. We didn't check this crystal or its elements' references for such a step. One could make its cell and energy wrong."], "structure": {"cell": {"a": 6.912, "b": 5.961, "c": 8.447}, "sites": [["Pb", "4c", 0.0538, 0.25, 0.3553], ["Fe", "4a", 0, 0, 0], ["B", "4c", 0.2806, 0.25, 0.7661], ["O", "4c", 0.1877, 0.25, 0.9104], ["O", "4c", 0.3937, 0.25, 0.3878], ["O", "8d", 0.1707, 0.5493, 0.1947]], "relaxed_in": "r²SCAN+D4", "starting_structure": "a measured one from the Crystallography Open Database", "before_relaxation": {"space_group": "Pnma", "cell": {"a": 7.009, "b": 5.941, "c": 8.334}, "sites": [["Pb", "4c", 0.0562, 0.25, 0.357], ["Fe", "4a", 0, 0, 0], ["B", "4c", 0.28, 0.25, 0.7657], ["O", "4c", 0.182, 0.25, 0.9106], ["O", "4c", 0.3929, 0.25, 0.3845], ["O", "8d", 0.1697, 0.5494, 0.195]]}}, "values": {"volume_Å3_per_atom": 12.43, "density_g_per_cm3": 6.45, "formation_energy_eV_per_atom": -1.951, "band_gap_eV": 1.55, "least_direct_gap_eV": 1.57, "magnetic_order": "antiferromagnetic", "net_spin_moment_μB_per_formula_unit": 0.0, "largest_atomic_spin_moment_μB": 3.82}, "measured": ["Measured at an unlisted temperature: a = 7.009 Å, b = 5.941 Å and c = 8.334 Å (Park et al., Chemistry of Materials, 2003; COD 4000265). The relaxed volume is 0.3% larger. In the measured cell, the relaxed fractional coordinates put every atom within 0.04 Å of its measured place."], "notes_on_the_results": {"notes": ["Relaxed PbFeO(BO₃): space group Pnma, 28 atoms in the primitive cell, 12.43 Å³ per atom, 6.45 g/cm³", "Neighbours: Pb has 4 O (1 at 2.33, 1 at 2.37 and 2 at 2.38 Å) [PbO₄, all to one side, with angles of 70, 74, 97 and 125°]. Fe has 6 O (2 at 1.91, 2 at 2.05 and 2 at 2.12 Å) [FeO₆ octahedron, uneven bonds, angles 82 to 98°]. B has 3 O at 1.38 Å. O1 has 1 B at 1.38 Å and 2 Fe at 2.12 Å. O2 has 2 Fe at 1.91 Å (102° apart) and 2 Pb at 2.33 and 2.37 Å. O3 has 1 B at 1.38 Å, 1 Fe at 2.05 Å (B–O–Fe 128°) and 1 Pb at 2.38 Å. The shortest Fe–Fe distance is 2.98 Å, Pb–Fe 3.37 Å and Pb–Pb 3.89 Å.", "Formation energy: −1.951 eV per atom, from fcc Pb (space group Fm-3m), ferromagnetic bcc Fe (space group Im-3m), α-rhombohedral B (space group R-3m) and O₂ molecules.", "Magnetism: antiferromagnetic, with no net moment. Spins are opposed in all of the Fe–Fe pairs at 2.98 Å. The spins form alternating (010) layers, 3.0 Å apart. The moments within atomic spheres, whose radii are about 0.4 of each atom's shortest bond and so grow with it, are Fe ±3.82, O3 ±0.06 μB.", "This is the lowest state found from 15 collinear starts. On the structure relaxed from parallel spins, rougher runs with fewer k-points give the states these energies in meV per Fe, by the share of Fe–Fe pairs that are opposed: this order (all at 2.98 Å, none at 5.46 Å and none at 6.96 Å), −71; all at 2.98 Å, half at 5.46 Å and none at 6.96 Å, −61; all at 2.98 Å, half at 5.46 Å and all at 6.96 Å, −61; all at 2.98 Å, all at 5.46 Å and none at 6.96 Å, −51; parallel, 0. With each relaxed and with the full k-points, this state lies 78 meV per Fe below parallel spins. The list leaves out further states, from −44 up.", "Band gap (r²SCAN+D4): 1.55 eV, indirect, from the zone-boundary point k = (0.5, 0.5, 0.5) to the zone-boundary point k = (0, 0.5, 0). The least direct gap is 1.57 eV, at the zone-boundary point k = (0, 0.5, 0). Spin–orbit coupling, which is left out, may narrow this gap. In our tests on 186 insulators with lead, pooled over methods from PBE and r²SCAN to hybrids and G₀W₀, it took 0.3 eV off the gap in the median, and up to 1.4. Here k is in the reciprocal axes of the conventional cell."]}, "run_times": {"this_calculation": ["The learned potential PET-OMat, first guess at the structure, which DFT may not use (28 atoms): 12 s on 4 vCPUs (Intel Xeon).", "r²SCAN+D4 single point, 8 runs (28 atoms): from 8 s (24 k-points, light settings) to 22 s (36 k-points, spin-polarised) on 4 vCPUs (AMD EPYC), summing to 2.1 min.", "r²SCAN+D4 single point, 12 runs (spin-polarised): from 8 s (28 atoms, 24 k-points, light settings) to 40 s (56 atoms, 12 k-points, light settings) on 16 vCPUs, summing to 3.5 min.", "r²SCAN+D4 relaxation, 2 runs (28 atoms, 36 k-points, spin-polarised): 14 s (8 steps) and 39 s (7 steps) on 16 vCPUs.", "r²SCAN+D4 single point with band energies, 3 runs (28 atoms, 120 k-points, spin-polarised): from 17 s (bands at 10 k-points) to 50 s (bands at 51 k-points) on 16 vCPUs, summing to 93 s.", "Together these used 1.7 vCPU-hours."]}}